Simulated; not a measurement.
{"conductor": "Re (hcp)", "boundary": "(30-34)[1-210] symmetric tilt boundary", "disorientation_deg": 71, "series": ["The resistance of grain boundaries in Re (hcp): symmetric tilt about [1-210]", "The resistance of grain boundaries in Re (hcp): twins by 180° about the boundary's normal", "The resistance of the (30-34)[1-210] symmetric tilt boundary in hcp conductors"], "method": "Landauer transmission at zero bias between two semi-infinite perfect crystals, from plane-wave PAW DFT in our DFT code, in r²SCAN, PBEsol, LAK (the meta-GGA of Lebeda, Aschebrock and Kümmel) and PBEsol+SOC (with spin–orbit coupling), all on one structure. The junction's potential comes from a slab of 170 atoms, with about 15 Å or more of each crystal, k-points that span 38 Å or more, a Gaussian smearing of 0.1 eV and no search for lower electronic states. Each crystal's potential comes from a bulk run of its own. The plane waves fade out smoothly around 420 eV in r²SCAN, 330 eV in PBEsol, 570 eV in LAK and 330 eV in PBEsol+SOC. The conductance per area, G, is averaged over the electrons' energies at 300 K, with the atoms at rest, and is summed over 343 inequivalent k-points in r²SCAN, which the program refined. With G₁ and G₂ the perfect crystals' ballistic conductances, the specific resistance is 1/G − (1/G₁ + 1/G₂)/2, a formula that takes the arriving electrons' directions to be randomised. 1 fΩ m² is 10⁻¹⁵ Ω m². In r²SCAN, PBEsol, LAK and PBEsol+SOC we left out the program's second self-consistent run, at 300 K and on refined k-points.", "structure_found_by": "The clean boundary is flat, ordered and at 0 K. 800 trials on interatomic potentials, ranked by the learned potential PET-MAD, proposed its forms. r²SCAN relaxed the best in a periodic bicrystal, whose boundaries are about 14 Å apart, and this is the lowest that ended soundly, or the simplest that ties with it. It was then set between two perfect crystals at r²SCAN's lattice, which were held at the offset of that bicrystal's grains, and r²SCAN relaxed the 25 Å between them again, in a slab with about 7 Å or more of each.", "tests": "On 15 ordered grain boundaries in 11 conductors, 25 Å of each crystal in the slab changed the resistance by at most 0.5%. Relaxing a region about 10 Å thicker around each of those boundaries changed its resistance by at most 2%. As a second code, SIESTA with TBtrans repeated 200 of our smaller ordered boundaries in PBEsol, on the same structures and by the same formula. Of those, 95 had a guest, and 183 were drawn at random. It gave no result on 2 more. Our DFT code's whole resistance differed from SIESTA's by a median 1.3%, and by at most 20%.", "lab_check": "This method missed its lab check. As a share of what measured polycrystals show for each boundary crossed, which is itself uncertain by up to twofold, the median resistance of clean coincidence boundaries was about 90% in Al, 20% in Cu and 20% in Ni. Against less certain measurements it was about 50% in Au and 80% in Mo. Aluminium's coherent twin resisted 9 times as much as in its one measurement, in each of two programs. Earlier studies by this method missed too, as real boundaries in bulk metals resisted more than the calculated ones.", "doubts": ["Some of these results are doubtful; see the notes after them."], "results": {"r²SCAN": {"specific_resistance_fOhm_m2": 1.14, "conductance_per_fOhm_m2": 0.5167, "perfect_crystal's_ballistic_conductance_per_fOhm_m2": 1.25, "percent_of_channels_reflected": 58.7, "program's_estimate_of_the_k_sum's_error_in_the_conductance_percent": 0.8}, "PBEsol": {"specific_resistance_fOhm_m2": 1.07, "conductance_per_fOhm_m2": 0.5414, "perfect_crystal's_ballistic_conductance_per_fOhm_m2": 1.29, "percent_of_channels_reflected": 57.9, "program's_estimate_of_the_k_sum's_error_in_the_conductance_percent": 0.8}, "LAK": {"specific_resistance_fOhm_m2": 1.3, "conductance_per_fOhm_m2": 0.465, "perfect_crystal's_ballistic_conductance_per_fOhm_m2": 1.17, "percent_of_channels_reflected": 60.3, "program's_estimate_of_the_k_sum's_error_in_the_conductance_percent": 0.8}, "PBEsol+SOC": {"specific_resistance_fOhm_m2": 1.31, "conductance_per_fOhm_m2": 0.4294, "perfect_crystal's_ballistic_conductance_per_fOhm_m2": 0.982, "percent_of_channels_reflected": 56.3, "program's_estimate_of_the_k_sum's_error_in_the_conductance_percent": 0.9}}, "range_across_methods_as_percent_of_their_mean": 20.0, "resistivity_that_one_such_boundary_across_a_line_every_10_nm_would_add_uOhm_cm": {"r²SCAN": 11.4, "PBEsol": 10.7, "LAK": 13.0, "PBEsol+SOC": 13.1}, "copper_calculated_likewise": {"boundary": "Σ5 (210)[001] symmetric tilt boundary", "specific_resistance_fOhm_m2": {"r²SCAN": 0.142, "PBEsol": 0.14, "LAK": 0.146}, "this_boundary's_over_that": {"r²SCAN": 8.0, "PBEsol": 7.6, "LAK": 8.9}}, "the_boundary": {"about": "In r²SCAN, for the clean boundary in the periodic bicrystal. A bond joins atoms within 3.32 Å. An atom is disturbed if its neighbours lie, as a root mean square, over a tenth of the shortest bond from their places in either grain. The grains are distorted even in their middles, so the bicrystal's two boundaries interact. ", "lattice_constants_A": [2.758, 2.758, 4.462], "energy_J_m2": 1.47, "excess_volume_A3_per_A2": 0.07, "repeat's_area_A2": 45.4, "the_boundary's_plane_is": "no mirror or glide plane", "disturbed_atoms_per_nm2": 50.7, "net_bonds_missing_per_nm2": 4.4, "shortest_distances_A": {"bicrystal": {"Re–Re": 2.51}, "bulk": {"Re–Re": 2.74}}}, "its_electrons": {"method": "r²SCAN", "percent_reflected_at_0.15_eV_below_the_Fermi_level_at_it_and_0.15_eV_above": [59, 59, 58], "least_and_most_Bader_charge_e": {"between_the_crystals": {"Re": [-0.08, 0.05]}, "in_the_lower_crystal": {"Re": 0.0}}}, "structure": {"repeat_in_the_plane_A": [[2.7583, 0.0, 0.0], [0.0, 16.4462, 0.0]], "lower_crystal": {"fills_the_heights_below_A": 1.108, "vectors_A": [[-2.7583, 0.0, 0.0], [0.0, -16.4462, 0.0], [1.3791, -5.0195, 0.6481]], "atoms_A": [["Re", 2.069, 14.53, 7.265], ["Re", 3.448, 16.808, 6.617]]}, "atoms_between_A": [["Re", 0.69, 10.365, 1.432], ["Re", 0.69, 7.637, 1.445], ["Re", 2.069, 5.366, 2.073], ["Re", 2.069, 2.623, 2.07], ["Re", 0.69, 0.335, 2.713], ["Re", 0.69, 14.025, 2.718], ["Re", 2.069, 11.732, 3.387], ["Re", 2.069, 9.021, 3.398], ["Re", 0.69, 6.749, 4.05], ["Re", 0.69, 4.026, 4.026], ["Re", 2.069, 1.733, 4.64], ["Re", 2.069, 15.415, 4.641], ["Re", 0.69, 13.115, 5.31], ["Re", 0.69, 10.381, 5.368], ["Re", 2.069, 8.143, 6.015], ["Re", 2.069, 5.412, 6.009], ["Re", 0.69, 3.133, 6.57], ["Re", 0.69, 0.386, 6.554], ["Re", 2.069, 14.498, 7.2], ["Re", 2.069, 11.754, 7.287], ["Re", 0.69, 6.84, 7.971], ["Re", 0.69, 9.471, 8.062], ["Re", 2.069, 1.814, 8.506], ["Re", 2.069, 4.459, 8.569], ["Re", 0.69, 15.905, 9.056], ["Re", 0.69, 13.17, 9.159], ["Re", 2.069, 10.927, 9.962], ["Re", 2.069, 8.208, 10.174], ["Re", 0.69, 5.88, 10.391], ["Re", 0.69, 3.152, 10.638], ["Re", 2.069, 0.82, 10.912], ["Re", 2.069, 14.637, 11.014], ["Re", 0.69, 12.434, 11.782], ["Re", 0.69, 9.771, 12.091], ["Re", 2.069, 4.835, 12.415], ["Re", 0.69, 7.224, 12.638], ["Re", 0.69, 16.187, 12.974], ["Re", 2.069, 2.256, 12.991], ["Re", 2.069, 14.028, 13.555], ["Re", 2.069, 11.417, 13.877], ["Re", 2.069, 8.766, 14.452], ["Re", 0.69, 3.925, 14.542], ["Re", 2.069, 6.195, 14.898], ["Re", 0.69, 1.144, 15.101], ["Re", 0.69, 13.288, 15.695], ["Re", 0.69, 10.483, 15.953], ["Re", 2.069, 15.564, 16.124], ["Re", 2.069, 2.774, 16.599], ["Re", 0.69, 7.692, 16.847], ["Re", 0.69, 4.999, 17.007], ["Re", 2.069, 12.311, 17.757], ["Re", 0.69, 0.914, 18.084], ["Re", 2.069, 9.725, 18.024], ["Re", 0.69, 14.634, 18.259], ["Re", 2.069, 6.158, 18.961], ["Re", 2.069, 3.358, 19.034], ["Re", 0.69, 11.073, 19.826], ["Re", 0.69, 8.281, 19.778], ["Re", 2.069, 16.083, 20.153], ["Re", 2.069, 13.362, 20.27], ["Re", 0.69, 1.87, 20.818], ["Re", 0.69, 4.717, 20.924], ["Re", 2.069, 6.907, 21.643], ["Re", 2.069, 9.664, 21.686], ["Re", 0.69, 11.997, 22.296], ["Re", 0.69, 14.724, 22.198], ["Re", 2.069, 0.551, 22.815], ["Re", 2.069, 3.244, 22.812], ["Re", 0.69, 5.524, 23.557], ["Re", 0.69, 8.272, 23.588], ["Re", 2.069, 10.583, 24.218], ["Re", 2.069, 13.348, 24.191], ["Re", 0.69, 15.614, 24.802], ["Re", 0.69, 1.887, 24.805], ["Re", 2.069, 4.142, 25.475], ["Re", 2.069, 6.887, 25.5], ["Re", 0.69, 9.178, 26.137], ["Re", 0.69, 11.933, 26.135]], "upper_crystal": {"fills_the_heights_above_A": 26.45, "vectors_A": [[2.7583, 0.0, 0.0], [0.0, 16.4462, 0.0], [-1.3791, 5.0195, 0.6481]], "atoms_A": [["Re", 0.69, 1.917, 20.941], ["Re", -0.69, -0.362, 20.293]]}}, "notes_on_the_results": {"doubts": ["The bicrystal in which it was searched was distorted even in its grains' middles, so thicker grains may have another form.", "In the transmission's longer slab r²SCAN leaves a force of 0.10 eV/Å on a relaxed atom."]}, "run_times": ["r²SCAN relaxation between two leads, in our DFT code (122 atoms): 407 s on 32 vCPUs (AMD EPYC 9755).", "r²SCAN transmission in our DFT code (170 atoms): 137 s on one H100.", "PBEsol transmission in our DFT code (170 atoms): 131 s on one H100.", "LAK transmission in our DFT code (170 atoms): 172 s on one H100.", "PBEsol+SOC transmission in our DFT code (170 atoms): 897 s on one H100."]}